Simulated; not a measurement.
{"material": "amorphous SiO₂/largely crystalline HfO₂ with an oxide layer of 75% Zr and 25% Al", "family": "dipole layers between amorphous silica and largely crystalline hafnia", "design": {"dopant": "Zr", "codopant": "Al", "share": 25}, "added_cations_1e14_per_cm2": {"Al": 1.81, "Zr": 5.44}, "method": "Learned potentials made this structure. NEP89 quenched the two films, and PET-MAD relaxed them, and then, with every mass set to 25 u, melted the middle of the stack at 5000 K, held it at 3200 K for 4.5 ps, cooled it to 1400 K in 9 ps and then to 100 K, and relaxed it. r²SCAN at 500 eV (PAW, Γ point, dipole correction) then relaxed it for up to 12 steps, towards 0.12 eV/Å. Atoms tagged 0 stayed where the potentials put them, and those tagged 2 moved as one body. The undoped stacks' and crystalline oxides' values were calculated beforehand in the DFT code, with the same PAW files. A threshold shift is the vacuum step of a blank, which is the same stack with a layer of HfO₂, less this stack's.", "check_against_measurements": "This method missed its check: for six elements, differences between mean shifts were 0.32 V off, where 0.25 was allowed and predicting no change gives 0.44. That supports a large change's direction, and not its size. The other quantities are unchecked. Measured with Al alone, in other stacks: +40 mV for each 10¹⁴/cm² (Suarez-Segovia et al., IEEE Electron Device Letters), and +0.12 V for 0.56 nm of its oxide (Zheng et al., IEEE Transactions on Electron Devices, 2022). No measured shift was compared for Zr.", "limits": "There is no silicon channel, gate metal or fixed charge, and the layer was put at the interface by hand. The potentials have no explicit long-range electrostatics. PET-MAD's energies favour large dipoles more than r²SCAN's do, so it probably exaggerates differences between layers. The slab's free faces can set its gap. The melt's height is fixed by an assumed volume for each oxide, which the added thickness mostly repeats.", "note": "This is one small glass. Its step scatters from glass to glass by 0.6 to 1.2 V, depending on the layer, so only the mean of many is a prediction. A state's shares are as the DFT code divides it among the atoms, and another division would give other shares.", "zero_of_the_shifts": "The blank only adds HfO₂ to HfO₂, which should shift nothing, yet its vacuum step lies 0.26 ± 0.05 V from that of the stack with no layer, for an unknown cause. So the zero of these shifts is unsure by about that much, and those from the blank were mostly more negative than the measured ones. This layer's mean shift is negative from the blank and positive from the stack with no layer, so the calculation doesn't show which way it moves a threshold.", "threshold_shift_of_all_cells_V": {"mean": -0.049, "standard_error": 0.066, "cells": 128, "mean_from_the_stack_with_no_layer": 0.216}, "r2SCAN": {"vacuum_step_hafnia_less_silica_eV": -1.024, "slab_gap_eV": 3.636, "highest_filled_state_shares": {"O": 0.96, "Si": 0.0, "Hf": 0.04, "Al": 0.0, "Zr": 0.0}, "lowest_empty_state_shares": {"O": 0.43, "Si": 0.0, "Hf": 0.55, "Al": 0.0, "Zr": 0.02}, "threshold_shift_V": -0.838, "largest_force_left_eV_per_angstrom": 0.069, "dopants": {"Al": {"effective_coordination_number": 4.86, "oxygen_bond_angstrom": 1.832, "share_of_its_oxygens_on_Si": 0.4, "share_of_its_oxygens_on_Hf": 0.7}, "Zr": {"effective_coordination_number": 4.65, "oxygen_bond_angstrom": 2.037, "share_of_its_oxygens_on_Si": 0.46, "share_of_its_oxygens_on_Hf": 0.58}}, "Si_O_Si_bridges": 40, "oxygens_on_one_Si": 16, "O_O_bonds": 0}, "structure_from_the_learned_potentials": {"cell_angstrom": [10.5, 10.5, 29.0], "elements": "O O O O Si O Si O O O O O Si O O Si Si Si O Si Si O O O Si O Si O O Si O O O Si O O O O O Si Si O O Si O O O O O Si Si O O O O O O Si Si O Si O O O Si Si O O Si O O Si O Hf Hf O O O O O O O O O O O O Hf O O Hf Hf O O O Hf Hf O O Hf O Hf Hf O Hf Hf Hf Hf O O Hf O Hf O O O O O O O O O O Hf O O O O Hf Hf Hf Hf O O O O Hf O Hf O O Hf O O O O O O Al O O O O Zr O Zr Zr Zr O O O Al O O Zr O Zr", "tags": "01001111001000010100011011110001001000001110110010001011111100011010110121211222221112211222122211121112112111222212111121112122211212222221211111111111111111111111111", "positions_angstrom": [[7.958, 3.794, 7.67], [6.169, 8.552, 10.067], [5.118, 6.359, 5.37], [9.864, 5.05, 6.119], [2.949, 9.59, 9.63], [10.361, 0.165, 9.888], [4.819, 5.141, 16.5], [5.422, 0.932, 11.366], [9.252, 0.925, 7.821], [0.346, 1.408, 5.688], [8.682, 5.066, 14.78], [6.62, 9.999, 7.684], [1.799, 3.466, 8.632], [5.679, 4.941, 7.459], [5.818, 0.955, 5.511], [10.182, 4.998, 14.05], [1.825, 1.175, 6.366], [6.664, 7.251, 10.89], [1.164, 7.209, 6.577], [4.845, 2.131, 6.062], [5.746, 4.946, 5.826], [6.489, 3.642, 9.754], [2.353, 8.286, 16.278], [1.703, 10.051, 6.371], [3.118, 4.346, 11.176], [5.683, 5.983, 10.626], [10.433, 7.6, 12.34], [10.193, 6.062, 12.844], [5.318, 7.782, 7.7], [0.31, 5.913, 7.151], [3.46, 8.271, 6.025], [0.839, 2.738, 9.783], [8.858, 8.914, 8.85], [5.643, 9.071, 8.633], [3.197, 8.463, 10.774], [2.117, 8.838, 8.45], [7.311, 4.863, 5.361], [4.976, 3.59, 5.31], [1.847, 2.175, 7.654], [2.095, 8.552, 6.852], [9.322, 7.48, 9.456], [7.758, 2.029, 11.991], [7.692, 0.442, 10.0], [9.296, 1.217, 6.192], [10.083, 3.447, 13.522], [3.011, 4.056, 9.562], [4.357, 10.012, 8.951], [9.771, 6.56, 8.176], [2.055, 5.991, 17.392], [6.4, 3.652, 8.143], [5.002, 7.804, 6.1], [8.697, 2.614, 5.616], [10.388, 7.631, 10.695], [8.28, 0.032, 5.642], [8.067, 6.795, 10.222], [7.041, 4.491, 12.387], [1.562, 2.459, 15.479], [8.967, 0.007, 9.118], [7.024, 0.682, 11.465], [3.856, 7.845, 13.261], [6.719, 10.214, 6.047], [3.318, 1.574, 5.788], [5.481, 2.404, 7.572], [9.241, 1.062, 14.298], [0.878, 1.253, 10.474], [8.514, 4.124, 6.173], [2.356, 0.491, 10.255], [6.064, 8.851, 5.422], [6.1, 4.479, 11.081], [6.648, 7.451, 12.5], [1.253, 4.799, 7.883], [2.876, 7.481, 12.008], [6.326, 2.431, 21.867], [9.42, 9.554, 19.446], [7.791, 2.428, 23.259], [10.161, 0.824, 19.96], [6.335, 4.669, 16.457], [1.073, 5.931, 21.87], [1.073, 9.435, 21.866], [1.076, 2.434, 21.876], [9.049, 9.444, 21.669], [3.837, 7.685, 23.626], [5.611, 4.083, 20.085], [9.962, 1.461, 17.136], [7.2, 2.456, 15.297], [6.643, 4.176, 23.689], [3.8, 9.445, 21.67], [9.822, 2.594, 18.904], [3.474, 0.613, 16.076], [3.835, 4.183, 23.636], [5.213, 7.679, 22.16], [7.795, 5.928, 23.258], [4.42, 6.476, 15.654], [1.398, 7.684, 23.678], [9.051, 2.432, 21.677], [5.207, 0.681, 22.159], [8.107, 5.639, 16.598], [7.826, 9.371, 18.359], [0.493, 1.283, 12.012], [10.457, 0.684, 22.161], [7.869, 1.979, 18.554], [0.748, 1.478, 13.927], [8.206, 1.085, 16.307], [6.648, 7.679, 23.685], [0.958, 7.748, 17.722], [3.846, 9.47, 19.472], [7.796, 9.432, 23.255], [1.504, 0.87, 17.11], [5.229, 0.506, 19.992], [1.104, 10.399, 15.248], [2.545, 5.931, 23.255], [6.322, 9.43, 21.87], [2.544, 2.432, 23.264], [9.083, 4.183, 23.633], [5.172, 9.192, 15.046], [1.391, 0.681, 23.688], [6.257, 0.58, 16.876], [0.253, 9.605, 17.914], [10.247, 7.671, 19.859], [2.589, 7.937, 18.896], [9.082, 0.68, 23.634], [4.885, 2.651, 17.872], [10.312, 4.243, 20.049], [5.653, 5.993, 19.608], [6.64, 0.681, 23.684], [7.432, 6.185, 18.839], [3.833, 0.684, 23.632], [1.395, 4.185, 23.69], [10.46, 7.684, 22.157], [1.791, 4.164, 16.576], [9.333, 5.844, 19.413], [10.459, 4.18, 22.164], [4.762, 8.616, 17.722], [9.05, 5.934, 21.673], [9.087, 7.685, 23.626], [3.803, 5.929, 21.673], [2.544, 9.436, 23.254], [3.8, 2.436, 21.678], [5.207, 4.177, 22.164], [7.004, 7.278, 15.894], [6.324, 5.927, 21.874], [6.524, 9.057, 16.859], [9.683, 6.752, 17.508], [2.634, 0.239, 18.629], [9.057, 4.33, 17.87], [1.269, 2.85, 18.041], [0.788, 5.17, 15.172], [8.003, 9.742, 15.476], [8.585, 9.916, 13.785], [3.771, 3.984, 16.072], [4.522, 5.825, 17.984], [2.716, 0.514, 13.333], [4.892, 2.277, 14.007], [5.646, 7.504, 14.216], [9.582, 8.649, 13.174], [8.017, 3.11, 13.532], [6.024, 2.205, 19.323], [3.979, 1.814, 12.4], [1.488, 7.938, 12.702], [7.344, 10.097, 12.603], [5.159, 7.798, 20.125], [3.531, 7.291, 17.319], [2.871, 5.906, 11.57], [4.659, 3.855, 11.557], [4.991, 1.951, 16.0], [2.425, 3.217, 12.095], [2.986, 9.59, 14.785]]}, "structure_after_r2SCAN": {"cell_angstrom": [10.5, 10.5, 29.0], "elements": "O O O O Si O Si O O O O O Si O O Si Si Si O Si Si O O O Si O Si O O Si O O O Si O O O O O Si Si O O Si O O O O O Si Si O O O O O O Si Si O Si O O O Si Si O O Si O O Si O Hf Hf O O O O O O O O O O O O Hf O O Hf Hf O O O Hf Hf O O Hf O Hf Hf O Hf Hf Hf Hf O O Hf O Hf O O O O O O O O O O Hf O O O O Hf Hf Hf Hf O O O O Hf O Hf O O Hf O O O O O O Al O O O O Zr O Zr Zr Zr O O O Al O O Zr O Zr", "tags": "01001111001000010100011011110001001000001110110010001011111100011010110121211222221112211222122211121112112111222212111121112122211212222221211111111111111111111111111", "positions_angstrom": [[7.958, 3.794, 7.67], [6.223, 8.577, 10.046], [5.118, 6.359, 5.37], [9.864, 5.05, 6.119], [2.955, 9.594, 9.616], [10.475, 0.108, 9.774], [5.018, 5.242, 16.307], [5.509, 0.939, 11.254], [9.252, 0.925, 7.821], [0.346, 1.408, 5.688], [8.846, 5.134, 14.643], [6.62, 9.999, 7.684], [1.799, 3.466, 8.632], [5.679, 4.941, 7.459], [5.818, 0.955, 5.511], [10.33, 5.071, 13.903], [1.825, 1.175, 6.366], [6.732, 7.262, 10.832], [1.164, 7.209, 6.577], [4.845, 2.131, 6.062], [5.746, 4.946, 5.826], [6.487, 3.652, 9.748], [2.574, 8.411, 16.102], [1.703, 10.051, 6.371], [3.114, 4.38, 11.184], [5.714, 6.025, 10.584], [10.526, 7.697, 12.274], [10.286, 6.15, 12.716], [5.318, 7.782, 7.7], [0.31, 5.913, 7.151], [3.46, 8.271, 6.025], [0.84, 2.735, 9.771], [8.858, 8.914, 8.85], [5.643, 9.071, 8.633], [3.234, 8.458, 10.727], [2.117, 8.838, 8.45], [7.311, 4.863, 5.361], [4.976, 3.59, 5.31], [1.847, 2.175, 7.654], [2.095, 8.552, 6.852], [9.361, 7.497, 9.442], [7.821, 2.096, 11.924], [7.795, 0.456, 10.004], [9.296, 1.217, 6.192], [10.225, 3.538, 13.348], [3.0, 4.067, 9.572], [4.357, 10.012, 8.951], [9.771, 6.56, 8.176], [2.283, 6.11, 17.165], [6.4, 3.652, 8.143], [5.002, 7.804, 6.1], [8.697, 2.614, 5.616], [10.458, 7.711, 10.633], [8.28, 0.032, 5.642], [8.125, 6.772, 10.184], [7.078, 4.538, 12.345], [1.781, 2.583, 15.302], [9.029, -0.008, 9.103], [7.105, 0.73, 11.441], [3.984, 7.954, 13.184], [6.719, 10.214, 6.047], [3.318, 1.574, 5.788], [5.481, 2.404, 7.572], [9.398, 1.2, 14.213], [0.911, 1.234, 10.42], [8.514, 4.124, 6.173], [2.406, 0.519, 10.22], [6.064, 8.851, 5.422], [6.123, 4.527, 11.056], [6.807, 7.487, 12.42], [1.253, 4.799, 7.883], [2.955, 7.523, 12.0], [6.656, 2.568, 21.624], [9.706, 9.701, 19.238], [8.121, 2.566, 23.016], [10.47, 0.958, 19.736], [6.542, 4.815, 16.252], [1.403, 6.069, 21.627], [1.403, 9.573, 21.624], [1.406, 2.572, 21.634], [9.379, 9.582, 21.426], [4.167, 7.822, 23.383], [5.924, 4.209, 19.851], [10.196, 1.618, 16.969], [7.356, 2.553, 15.211], [6.973, 4.314, 23.446], [4.13, 9.583, 21.427], [10.085, 2.748, 18.734], [3.658, 0.733, 15.917], [4.165, 4.32, 23.393], [5.543, 7.817, 21.917], [8.125, 6.066, 23.015], [4.613, 6.595, 15.487], [1.728, 7.821, 23.436], [9.381, 2.57, 21.434], [5.537, 0.819, 21.916], [8.302, 5.783, 16.442], [8.093, 9.557, 18.184], [0.465, 1.23, 11.933], [10.787, 0.822, 21.918], [8.118, 2.107, 18.361], [0.918, 1.595, 13.792], [8.4, 1.226, 16.25], [6.978, 7.817, 23.442], [1.189, 7.851, 17.547], [4.092, 9.584, 19.264], [8.126, 9.57, 23.013], [1.721, 0.983, 16.957], [5.503, 0.617, 19.755], [1.284, 10.516, 15.104], [2.875, 6.069, 23.013], [6.652, 9.568, 21.627], [2.874, 2.57, 23.021], [9.413, 4.321, 23.39], [5.36, 9.363, 14.907], [1.721, 0.819, 23.445], [6.425, 0.715, 16.819], [0.508, 9.728, 17.693], [10.524, 7.805, 19.628], [2.826, 8.043, 18.715], [9.412, 0.818, 23.391], [5.062, 2.834, 17.67], [10.62, 4.411, 19.818], [5.879, 6.119, 19.382], [6.97, 0.819, 23.442], [7.66, 6.336, 18.624], [4.163, 0.822, 23.389], [1.725, 4.323, 23.448], [10.79, 7.822, 21.914], [2.012, 4.267, 16.381], [9.574, 5.98, 19.204], [10.789, 4.318, 21.922], [4.965, 8.713, 17.522], [9.38, 6.072, 21.43], [9.417, 7.823, 23.383], [4.133, 6.067, 21.43], [2.874, 9.574, 23.011], [4.13, 2.574, 21.435], [5.537, 4.315, 21.921], [7.201, 7.426, 15.76], [6.654, 6.065, 21.631], [6.74, 9.2, 16.737], [9.916, 6.871, 17.296], [2.868, 0.361, 18.473], [9.257, 4.461, 17.708], [1.521, 2.975, 17.87], [0.969, 5.254, 14.987], [8.191, 9.889, 15.398], [8.74, 10.061, 13.713], [3.984, 4.096, 15.823], [4.724, 5.922, 17.792], [2.828, 0.588, 13.17], [5.09, 2.288, 13.834], [5.829, 7.658, 14.116], [9.673, 8.755, 13.089], [8.153, 3.186, 13.442], [6.243, 2.324, 19.073], [4.098, 1.862, 12.273], [1.574, 8.017, 12.676], [7.41, 10.182, 12.616], [5.47, 7.943, 19.894], [3.745, 7.393, 17.123], [2.895, 5.937, 11.596], [4.671, 3.921, 11.528], [5.185, 2.048, 15.837], [2.445, 3.231, 12.097], [3.171, 9.693, 14.63]]}, "run_times": ["melt and quench of 2 cells with the learned potential PET-MAD, 64 runs (167 atoms): 2,811 to 7,148 s each on 4 vCPUs (AMD EPYC, Intel Xeon).", "r²SCAN relaxation, 128 runs (167 atoms): 130 to 963 s each on 16 vCPUs (AMD EPYC, Intel Xeon).", "HSE06 single point, 4 runs (167 atoms): 444 to 1,041 s each on 16 vCPUs (AMD EPYC, Intel Xeon)."]}